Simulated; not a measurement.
{"formula": "BaCuSeF", "space_group": "P4/nmm", "property": "relaxed structure and ground state", "method": {"name": "optB88-vdW", "program": "VASP 6.6.1", "in_general": "The crystal is relaxed with density functional theory in VASP, a plane-wave PAW code, using optB88-vdW, a nonlocal van der Waals functional, with spin. DFT starts from a learned potential's guess (PET-MAD or PET-OMat) where that lies near the starting structure, and from the starting structure too where the guess goes far. A few collinear magnetic orders are tried wherever a moment survives, and the relaxation keeps the starting symmetry unless such an order lowers it. All this is at 0 K, for perfectly ordered crystals, without zero-point energy, spin–orbit coupling or a Hubbard U. VASP gives the energies, forces and stresses, and our own optimiser moves the atoms and the cell, with the stress corrected for the finite cutoff."}, "values": {"volume_Å3_per_atom": 20.57, "density_g_per_cm3": 6.03, "formation_energy_eV_per_atom": -2.173, "band_gap_eV": 1.51, "least_direct_gap_eV": 1.51, "magnetic_order": "none"}, "structure": {"origin_choice": 2, "cell": {"a": 4.25, "c": 9.109}, "sites": [["Ba", "2c", 0.25, 0.25, 0.329], ["Cu", "2a", 0.75, 0.25, 0], ["Se", "2c", 0.25, 0.25, 0.8439], ["F", "2b", 0.75, 0.25, 0.5]], "relaxed_in": "optB88-vdW", "starting_structure": "a calculated one from the Materials Project", "before_relaxation": {"space_group": "P4/nmm", "origin_choice": 2, "cell": {"a": 4.264, "c": 9.247}, "sites": [["Ba", "2c", 0.25, 0.25, 0.3276], ["Cu", "2a", 0.75, 0.25, 0], ["Se", "2c", 0.25, 0.25, 0.8488], ["F", "2b", 0.75, 0.25, 0.5]]}}, "notes_on_the_results": {"notes": ["Relaxed BaCuSeF: space group P4/nmm, 8 atoms in the primitive cell, 20.57 Å³ per atom, 6.03 g/cm³", "Neighbours: Ba has 4 F at 2.64 Å and 4 Se at 3.39 Å [BaF₄Se₄ square antiprism]. Cu has 4 Se at 2.56 Å and 4 Cu at 3.01 Å [CuSe₄ tetrahedron]. Se has 4 Cu at 2.56 Å and 4 Ba at 3.39 Å. F has 4 Ba at 2.64 Å. The shortest Ba–Cu distance is 3.67 Å.", "Formation energy: −2.173 eV per atom, from bcc Ba (space group Im-3m), fcc Cu (space group Fm-3m), trigonal Se (space group P3_121) and F₂ molecules.", "Magnetism: no moments survive from a start with parallel spins.", "Band gap (optB88-vdW): 1.51 eV, direct, at Γ."]}, "run_times": {"this_calculation": ["VASP, optB88-vdW single point, 2 runs (8 atoms): 36 s (32 k-points, spin-polarised, light settings) and 64 s (128 k-points) on 16 vCPUs (Intel Xeon).", "The learned potential PET-OMat, finite-difference Hessian to precondition DFT's relaxation (8 atoms): 11 s on 4 vCPUs (AMD EPYC).", "VASP, optB88-vdW relaxation (8 atoms, 32 k-points, 3 steps): 87 s on 16 vCPUs (Intel Xeon).", "VASP, optB88-vdW single point with band energies (8 atoms, 64 k-points, bands at 61 k-points): 90 s on 16 vCPUs (Intel Xeon).", "Together these used 75 vCPU-minutes."]}}